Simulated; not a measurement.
{"formula": "Ag3VO4", "space_group": "C2/c", "property": "the band gap as a Kohn–Sham gap plus an explicit derivative discontinuity", "method": {"name": "the GLLB-SC potential, starting from the crystal as relaxed in r²SCAN", "program": "GPAW 26.7.0", "run_in": "GLLB-SC", "in_general": "Kuisma and colleagues' potential (2010) models exact exchange, and jumps when an electron is added. It runs self-consistently on the ground state's structure, in any antiferromagnetic order, without spin–orbit coupling. Against measured gaps (Tran and Blaha's list, 2017), at measured cells, ours err by 0.35 eV without bias for 29 common s–p semiconductors. They average 0.8 eV too high for 19 wide-gap insulators, and 0.9 too low for four copper(I) compounds. GPAW gives the levels and the discontinuity, and our own scripts find the band edges. Any check in JDFTx uses pseudopotentials from an atomic solver of our own, since it can't read GPAW's files."}, "structure": {"cell": {"a": 10.083, "b": 4.986, "c": 10.202, "beta": 115.64}, "sites": [["Ag", "4a", 0, 0, 0], ["Ag", "8f", 0.2378, 0.4528, 0.0945], ["V", "4e", 0, 0.5358, 0.25], ["O", "8f", 0.0931, 0.3329, 0.3979], ["O", "8f", 0.1207, 0.2653, 0.7127]], "relaxed_in": "r²SCAN", "starting_structure": "a measured one from the Crystallography Open Database"}, "values": {"band_gap_in_GLLB-SC_in_eV": 1.87, "excess_of_the_least_direct_gap_over_the_band_gap_in_GLLB-SC_in_eV": 0.4}, "notes_on_the_results": {"notes": ["Band gap in GLLB-SC, by GPAW, on the structure that r²SCAN gave: 1.87 eV, indirect, from a point near k = (0, 0.6, 0) to Γ. The least direct gap is 2.26 eV, at a point near k = (0, 0.27, 0). Here k is in the reciprocal axes of the conventional cell.", "The Kohn–Sham levels lie 1.31 eV apart, and the derivative discontinuity raises the empty ones by 0.55 eV.", "Band gap in r²SCAN itself, by our DFT code in the ground state: 1.16 eV, indirect, from a point near k = (0, 0.59, 0) to a point near k = (0, 0.13, 0)."]}, "run_times": {"this_calculation": ["GPAW, GLLB-SC ground state and band-edge search (16 atoms, 50 k-points): 5.8 min on 16 vCPUs (AMD EPYC)."]}}